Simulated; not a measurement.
{"formula": "SrPdIn", "space_group": "Pnma", "property": "plasma frequency and Fermi velocity", "method": {"name": "r²SCAN", "program": "The DFT code and BoltzTraP2 26.3.1", "known_error": "In our tests on 28 metals, its plasma frequencies missed the measured ones by 13% in the median and were mostly too high, most of all in the magnets Fe and FeSn, at 1.7 and 2.6 times the measured."}, "notes": ["BoltzTraP2 interpolated the bands from 2088 irreducible k-points. The sums over the Fermi surface are at 300 K, without spin–orbit coupling. The plasma frequency is Drude's, unscreened. All electrons are taken to have one mean free path λ, which isn't calculated. Correlations that make electrons heavier are left out."], "structure": {"cell": {"a": 7.654, "b": 4.538, "c": 8.606}, "sites": [["Sr", "4c", 0.0335, 0.25, 0.1789], ["Pd", "4c", 0.2784, 0.25, 0.877], ["In", "4c", 0.1439, 0.25, 0.5627]], "relaxed_in": "r²SCAN", "starting_structure": "a calculated one from the Materials Project"}, "values": {"plasma_frequency_eV": 3.81, "rms_fermi_velocity_1e5_m_per_s": 5.44, "resistivity_times_mean_free_path_1e-16_ohm_m2": 19.7, "lowest_plasma_frequency_eV": 2.97, "highest_plasma_frequency_eV": 4.83, "resistivity_times_mean_free_path_along_best_axis_1e-16_ohm_m2": 12.2, "resistivity_times_mean_free_path_along_worst_axis_1e-16_ohm_m2": 32.6}, "ground_state": {"method": "r²SCAN", "program": "dft", "energy_above_hull_meV_per_atom": 0, "magnetic_order": "none"}, "notes_on_the_results": {"notes": ["The plasma frequency is 4.83 eV along b, 3.37 along a and 2.97 along c, with a root mean square of 3.81.", "The resistivity times λ is 12.2 × 10⁻¹⁶ Ω m² along b, 24.9 along a and 32.6 along c, with a harmonic mean of 19.7."]}, "run_times": {"this_property": ["r²SCAN single point with band energies, 10 runs (12 atoms, 160 k-points): from 12 s (bands at 138 k-points) to 77 s (bands at 1,044 k-points) on 16 vCPUs (AMD EPYC), summing to 6.1 min.", "BoltzTraP2, band interpolation and Boltzmann transport, 5 runs (12 atoms, 7 bands): from 4 s (60 irreducible k-points) to 23 s (2,088 irreducible k-points) on 4 vCPUs, summing to 43 s.", "Together these used 1.7 vCPU-hours."]}}